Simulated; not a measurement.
{"formula": "BaSrSnSe4", "space_group": "Ama2", "property": "piezoelectric response", "method": {"name": "r²SCAN+rVV10, from the Berry phases and stresses of strained cells, the Born charges and the vibrations at Γ, at 0 K, with the response to a field in r²SCAN", "program": "dft", "known_error": "In our tests of r²SCAN on three crystals like wurtzite, d₃₃ was 2 to 20% from the measured one, and a soft crystal's coefficients, or those whose electrons' and atoms' parts largely cancel, can be much further off."}, "notes": ["The values leave out spin–orbit coupling.", "The remaining notes are on the crystal's structure and ground state.", "The gap in r²SCAN+rVV10 is typically 20 to 30% too narrow, by our tests.", "With spin–orbit coupling a gap in r²SCAN+rVV10 is usually too narrow, so it needn't be nearer the real one than the gap without."], "values": {"largest_longitudinal_e_C_per_m2": null, "largest_longitudinal_d_pC_per_N": null, "largest_shear_d_pC_per_N": null, "size_of_hydrostatic_d_pC_per_N": null, "largest_longitudinal_g_mV_m_per_N": null, "largest_thickness_coupling_k2_percent": null, "largest_shear_thickness_coupling_k2_percent": null, "largest_clamped_film_e31f_C_per_m2": null, "largest_harvesting_figure_GPa": null, "e_C_per_m2": null, "d_pC_per_N": null}, "structure": {"cell": {"a": 10.942, "b": 10.936, "c": 7.542}, "sites": [["Ba", "4a", 0, 0, 0], ["Sr", "4b", 0.25, 0.1944, 0.4575], ["Sn", "4b", 0.25, 0.2788, 0.9792], ["Se", "4b", 0.25, 0.0758, 0.8113], ["Se", "4b", 0.25, 0.4396, 0.7395], ["Se", "8c", 0.0605, 0.2785, 0.1739]], "relaxed_in": "r²SCAN+rVV10", "starting_structure": "a calculated one, made by putting other elements into a structure from the Materials Project or the Crystallography Open Database and relaxing it with the learned potential PET-OMat"}, "ground_state": {"method": "r²SCAN+rVV10", "program": "dft", "energy_above_hull_meV_per_atom": 20, "magnetic_order": "none"}, "notes_on_the_results": {"notes": ["No reliable coefficients were found. A vibration at Γ is imaginary, at 25i cm⁻¹, so in r²SCAN+rVV10 the crystal would distort, unless zero-point motion or heat holds it. The response to a strain is given only at a minimum. That vibration's kinetic energy is 52% Sr and 42% Se. Moving the atoms along the vibration at 25i cm⁻¹ would lower the space group to C2."]}, "run_times": {"this_property": ["r²SCAN+rVV10 finite-difference Γ-point phonons with their ground state (14 atoms, 32 k-points): 2.1 min on 16 vCPUs (AMD EPYC).", "r²SCAN DFPT permittivity and Born charges with their ground state (14 atoms, 32 k-points, further k-points of its own for the field's response): 27 s on 16 vCPUs (AMD EPYC).", "Together these used 41 vCPU-minutes."]}}